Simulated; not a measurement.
{"formula": "MgZnMn4S8", "space_group": "C2/m", "property": "plasma frequency and Fermi velocity", "method": {"name": "r²SCAN", "program": "The DFT code and BoltzTraP2 26.3.1", "known_error": "In our tests on 28 metals, its plasma frequencies missed the measured ones by 13% in the median and were mostly too high, most of all in the magnets Fe and FeSn, at 1.7 and 2.6 times the measured."}, "notes": ["BoltzTraP2 interpolated the bands from 314 irreducible k-points. The sums over the Fermi surface are at 300 K, without spin–orbit coupling. The plasma frequency is Drude's, unscreened. All electrons are taken to have one mean free path λ, which isn't calculated. Correlations that make electrons heavier are left out.", "These are the figures of the magnetic order that is given, and can change much with that order.", "The remaining notes are on the crystal's structure and ground state.", "r²SCAN can give a metal moments that are too large, or that the real one lacks, and can choose the wrong order."], "caution": "Some of these results are doubtful; see the notes after them.", "values": {"plasma_frequency_eV": 0.64, "rms_fermi_velocity_1e5_m_per_s": 1.95, "resistivity_times_mean_free_path_1e-16_ohm_m2": 251, "lowest_plasma_frequency_eV": 0.26, "highest_plasma_frequency_eV": 0.81, "resistivity_times_mean_free_path_along_best_axis_1e-16_ohm_m2": 164, "resistivity_times_mean_free_path_along_worst_axis_1e-16_ohm_m2": 995}, "structure": {"cell": {"a": 12.511, "b": 7.041, "c": 7.297, "beta": 126.1}, "sites": [["Mg", "2a", 0, 0, 0], ["Zn", "2c", 0, 0, 0.5], ["Mn", "2b", 0, 0.5, 0], ["Mn", "2d", 0, 0.5, 0.5], ["Mn", "4e", 0.25, 0.25, 0], ["S", "4i", 0.2476, 0, 0.7771], ["S", "4i", 0.2512, 0, 0.222], ["S", "8j", 0.0151, 0.2498, 0.7639]], "relaxed_in": "r²SCAN", "starting_structure": "a calculated one from the Materials Project"}, "ground_state": {"method": "r²SCAN", "program": "dft", "energy_above_hull_meV_per_atom": 80, "magnetic_order": "antiferromagnetic"}, "notes_on_the_results": {"notes": ["The plasma frequency is 0.81 eV along b, 0.71 along c and 0.26 normal to the bc plane, with a root mean square of 0.64. On their own k-mesh, these sums have 0.076 states per eV and atom at the Fermi level.", "The resistivity times λ is 164 × 10⁻¹⁶ Ω m² along b, 207 along c and 995 normal to the bc plane, with a harmonic mean of 251.", "In this method it has few carriers, whose number rests on a slight overlap of the bands, so these figures are only rough.", "The remaining notes are on the crystal's structure and ground state.", "Another structure of this formula, one from the Materials Project in space group I-4m2, lies 38 meV per atom below the crystal.", "In its magnetic order, a distortion shifts atoms by up to 0.09 Å, which is averaged out in the structure that is given.", "The ground state's bands, in r²SCAN, touch or overlap only slightly, and that functional can close a real gap."]}, "run_times": {"this_property": ["r²SCAN single point with band energies, 5 runs (28 atoms, 192 k-points, spin-polarised): from 90 s (bands at 48 k-points) to 10 min (bands at 314 k-points) on 16 vCPUs, summing to 23 min.", "BoltzTraP2, band interpolation and Boltzmann transport, 3 runs (28 atoms, 12 bands): from 2 s (48 irreducible k-points) to 2 s (314 irreducible k-points) on 4 vCPUs (Intel Xeon), summing to 6 s.", "Together these used 6.1 vCPU-hours."]}}